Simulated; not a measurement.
{"formula": "YAu2Si2", "space_group": "P4/nmm", "property": "Mössbauer parameters", "of": {"nucleus": "197Au"}, "method": {"name": "r²SCAN", "program": "dft", "known_error": "Those of linear gold(I) were 11 to 38% too small, and those of square-planar gold(III) up to 1.9 mm/s off, most of all where the measured one is near zero."}, "notes": ["Spin–orbit coupling is left out, which can move the gradients at and beside Au. In our tests it moved some heavy elements' by next to nothing, and Bi's in Bi₂Se₃ by over half.", "The line was fitted to shifts from −1.47 to +2.45 mm/s, so one outside that range may be further off."], "structure": {"origin_choice": 2, "cell": {"a": 4.186, "c": 10.6}, "sites": [["Y", "2c", 0.25, 0.25, 0.24], ["Au", "2a", 0.75, 0.25, 0], ["Au", "2c", 0.25, 0.25, 0.636], ["Si", "2b", 0.75, 0.25, 0.5], ["Si", "2c", 0.25, 0.25, 0.8632]], "relaxed_in": "r²SCAN", "starting_structure": "a calculated one from the Alexandria database"}, "values": {"sites": {"Au1": {"isomer_shift_mm_per_s": null, "quadrupole_splitting_mm_per_s": -1.65, "Vzz_1e21_V_per_m2": -15.6, "asymmetry": 0, "Vzz_axis": "along c"}, "Au2": {"isomer_shift_mm_per_s": null, "quadrupole_splitting_mm_per_s": -1.38, "Vzz_1e21_V_per_m2": -13.0, "asymmetry": 0, "Vzz_axis": "along c (towards a neighbouring Si)"}}}, "ground_state": {"method": "r²SCAN", "program": "dft", "energy_above_hull_meV_per_atom": 59, "magnetic_order": "none"}, "notes_on_the_results": {"notes": ["The parameters are for atoms at rest. Velocities are for the γ ray of 77.3 keV. The splitting has the sign of eQVzz, for the ground level's tabulated quadrupole moment Q of +547 mb (Stone, IAEA, INDC(NDS)-0833, 2021). A site's number counts its element's sites in the structure's order.", "At Au1 the isomer shift comes out as +2.17 mm/s.", "At Au2 the isomer shift comes out as +4.09 mm/s.", "By Löwdin's projections in the DFT code, Au1's d orbitals hold 9.57 electrons, and dxy + dx²−y² − (dxz + dyz)/2 − dz² is +0.05, with z along the axis of Vzz; Au2's d orbitals hold 9.48 electrons, and dxy + dx²−y² − (dxz + dyz)/2 − dz² is +0.02, with z along the axis of Vzz. These counts move charge from anions to cations, so they compare only between sites with like neighbours, and to about 0.03 electron. A positive imbalance makes Vzz more positive, but uneven p orbitals, which aren't counted, often outweigh it.", "The isomer shift is against a source in Pt, from the density at the nucleus by a straight line that is fitted to the measured shifts of 12 sites. It misses those by nearly a fifth of their range, so the shift isn't given as a value.", "The remaining notes are on the crystal's structure and ground state.", "Another structure of this formula, one from the Materials Project in space group I4/mmm, lies 52 meV per atom below the crystal."]}, "run_times": {"this_property": ["r²SCAN single point with electric field gradients (10 atoms, 2,250 k-points): 2.8 min on 4 vCPUs (Intel Xeon).", "r²SCAN single point with electric field gradients on a coarser k-mesh as a check (10 atoms, 968 k-points): 22 s on 4 vCPUs (Intel Xeon).", "r²SCAN single point (10 atoms, 486 k-points): 28 s on 4 vCPUs (Intel Xeon).", "Together these used 15 vCPU-minutes."]}}